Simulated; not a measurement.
{"formula": "C10H14ClN3O2", "space_group": "Cc", "property": "orbital make-up of the electronic states", "method": {"name": "r²SCAN+rVV10, with Löwdin's projections of the states", "program": "our DFT code", "known_error": "In our tests on 61 crystals, our DFT code and VASP agreed within 0.05 eV on a centre and 1 point on a share nine times in ten, but another choice of orbitals often changes a share by 10 to 60% of itself, and typically moves a centre by 0.1 eV, or by 0.3 for an early metal's d and 0.7 for a metal's p."}, "notes": ["Our DFT code projects the states on free atoms' orbitals, made orthogonal by Löwdin's method, and our own script averages over energy, so counts and shares are approximate.", "A shell's centre is the mean energy of the middle 80% of its filled states, over all its element's atoms, and its marks are the means around their 10% and 90% points. Its count includes its share of the bonds, so a formally empty shell has one too.", "Energies are from the valence-band top, and states are counted down to −12 eV. A shell may have gaps between its marks, so its centre is a mean and needn't be a level. Weight in a distant band can pull a mark far out, and the centre too.", "The shares of the highest filled and the lowest empty state are means over any states that are degenerate with them. Those within 0.3 eV can differ, since a flatter band nearby can outweigh that state.", "The rest of the states lies in shells that aren't named, such as most elements' outer s, or in no orbital, as between the atoms.", "The remaining notes are on the crystal's structure and ground state.", "In a crystal of molecules, the gap in r²SCAN+rVV10 was typically 35 to 45% narrower than by G₀W₀ in our tests."], "caution": "Some of these results are doubtful; see the notes after them.", "values": {"filled_shells": {"C 2p": {"electrons_per_atom": 2.7, "centre_eV": -5.22, "lower_mark_eV": -9.6, "upper_mark_eV": -1.4}, "H 1s": {"electrons_per_atom": 0.6, "centre_eV": -6.48, "lower_mark_eV": -9.7, "upper_mark_eV": -3.8}, "O 2p": {"electrons_per_atom": 5.0, "centre_eV": -4.15, "lower_mark_eV": -7.9, "upper_mark_eV": -1.8}, "N 2p": {"electrons_per_atom": 3.5, "centre_eV": -5.48, "lower_mark_eV": -10.5, "upper_mark_eV": -1.0}, "Cl 3p": {"electrons_per_atom": 5.7, "centre_eV": -1.13, "lower_mark_eV": -1.7, "upper_mark_eV": -0.9}}, "shares_within_0.3_eV_of_the_valence_band_top_percent": {"C 2p": 66, "N 2p": 32, "Cl 3p": 1, "O 2p": 1, "the rest": 1}, "shares_within_0.3_eV_of_the_conduction_band_bottom_percent": {"C 2p": 75, "N 2p": 20, "the rest": 4}, "shares_of_the_highest_filled_state_percent": {"C 2p": 64, "N 2p": 33, "O 2p": 2, "the rest": 1}, "shares_of_the_lowest_empty_state_percent": {"C 2p": 77, "N 2p": 18, "the rest": 4}}, "structure": {"cell": {"a": 9.402, "b": 15.494, "c": 7.883, "beta": 107.87}, "sites": [["C", "4a", 0, 0.0009, 0], ["C", "4a", 0.0037, 0.0896, 0.4935], ["C", "4a", 0.0606, 0.4943, 0.2], ["C", "4a", 0.2814, 0.4941, 0.095], ["C", "4a", 0.3407, 0.0819, 0.8049], ["C", "4a", 0.3467, 0.0079, 0.2987], ["C", "4a", 0.3903, 0.4571, 0.5494], ["C", "4a", 0.3949, 0.3652, 0.0371], ["C", "4a", 0.4481, 0.1285, 0.7574], ["C", "4a", 0.4577, 0.0475, 0.2458], ["H", "4a", 0.0835, 0.0397, 0.9661], ["H", "4a", 0.0901, 0.1236, 0.456], ["H", "4a", 0.1517, 0.2582, 0.7285], ["H", "4a", 0.1713, 0.3999, 0.6414], ["H", "4a", 0.1951, 0.259, 0.5463], ["H", "4a", 0.2029, 0.3745, 0.1192], ["H", "4a", 0.215, 0.2196, 0.2611], ["H", "4a", 0.2566, 0.1152, 0.8483], ["H", "4a", 0.267, 0.048, 0.337], ["H", "4a", 0.3692, 0.2298, 0.4094], ["H", "4a", 0.3868, 0.3873, 0.5544], ["H", "4a", 0.3868, 0.2956, 0.0359], ["H", "4a", 0.4493, 0.1986, 0.7601], ["H", "4a", 0.4663, 0.1171, 0.2401], ["O", "4a", 0.1535, 0.2926, 0.6258], ["O", "4a", 0.2651, 0.2126, 0.3889], ["N", "4a", 0.0566, 0.4084, 0.2059], ["N", "4a", 0.173, 0.467, 0.6466], ["N", "4a", 0.2877, 0.4071, 0.086], ["Cl", "4a", 0.0977, 0.2219, 0.975]], "relaxed_in": "r²SCAN+rVV10", "starting_structure": "a measured one from the Crystallography Open Database"}, "ground_state": {"method": "r²SCAN+rVV10", "program": "our DFT code", "energy_above_hull_meV_per_atom": 156, "magnetic_order": "none"}, "notes_on_the_results": {"notes": ["What a shell has below the lowest energy that is counted, as in the 2s bands of N, O and F, is left out, so its count can be short. That limit may run through a band here, so the marks and centres of N 2p may depend on it.", "The remaining notes are on the crystal's structure and ground state.", "Its volume ends 7% smaller than in the measured structure from which it began. The calculation leaves out thermal and zero-point expansion."]}, "run_times": {"this_property": ["Our DFT code, r²SCAN+rVV10 single point with density of states (60 atoms, 4×4×4 k-mesh, 392-point k-mesh for the density of states): 3.0 min on 16 vCPUs (AMD EPYC)."]}}